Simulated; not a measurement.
{"material": "Hf0.5Zr0.5O2 with Ga on 9.38% of the cation sites and V on 9.38% of the cation sites, stress-free", "series": ["Hf0.5Zr0.5O2 with 3 X on cation sites and 3 V on cation sites, in a cell of 32 formula units, stress-free: the element X changes", "Hf0.5Zr0.5O2 with n Ga on cation sites and n V on cation sites, in a cell of 32 formula units, stress-free: the number n changes", "Fluorite oxides with 3 Ga on cation sites and 3 V on cation sites, in a cell of 32 formula units, stress-free: the host changes"], "method": "Plane-wave PAW DFT in our DFT code, with static nuclei, in a neutral periodic cell of 32 formula units, Hf13Zr13Ga3V3O64. Structures were searched with the learned potential PET-MAD, which also proposed the steps, and relaxed on r²SCAN+rVV10's forces at the k-point (¼, ¼, ¼). Values in r²SCAN, PBEsol and LDA are each relaxed again in that functional, on its own lattice, and HSE06's are single points on the r²SCAN+rVV10 structures. Energies, gaps and charges are taken on four k-points that include Γ, after a search for lower electronic states, which also tries spin in the main method, and in the others if the gap is narrow. A gap is between the last filled and the first empty level there, a defect's included. The smooth cutoff is centred at 570 eV, or 510 eV in HSE06. The cell's edges are free and its angles held. The polar phase's long axis is a, its polar and spacer layers alternate along b, and its polar axis is c. Space groups are those of the pure oxides. The starting state was tested for a plateau by relaxing its atoms further, towards 0.001 eV/Å, and then its cell if they moved, and any fall of over 0.5 meV per formula unit was kept. The reversed states and any minimum on a route weren't tested so. The cations are in one fixed quasi-random arrangement. Coordinations are Hoppe's effective ones, with their weighted bond lengths. The dopants' and vacancies' sites aren't searched again in the reversed state, so it can differ in energy. Uniform reversal is a climbing elastic band on which the rows of anions along c are held in step, as is the ions' net shift along a and b. The atoms are otherwise free. A barrier is its top over the starting state. That top wasn't tested for a second unstable direction, so a lower way may lie beside it. The polarisation is half the charge that a reversal moves along c, by Berry phases. Those phases, and the images' and the reversed state's energies, are at (¼, ¼, ¼). The steepest slope is the field along c at which the band's own path would run downhill throughout. Nothing is relaxed in a field, so it only estimates the intrinsic coercive field. Real films switch by nuclei and moving walls, at lower fields.", "known_errors": ["The checks against measurements give mean differences, for r²SCAN+rVV10 unless another method is named. Our marks were set beforehand. A value's is in brackets, and changes between compositions or stresses have to be within 50% of their size, with 80% going the right way.", "The polarisation by the tetragonal route, against spontaneous ones inferred from Y-doped HfO2 films: 12% off on 3 values (mark 20%). This met our marks.", "That polarisation, against √3 times the remanent one of (111) HfO2 films with Ce, Y or Zr: 2.1 times as large on 5 values (mark 20%); the changes are 46% off; 2 of 2 go the right way. This missed our marks. A remanent value counts only the part of a film that is polar and switches.", "The steepest slope of a uniform reversal's energy against its polarisation, on the route where it's least, against the coercive fields along c of (111) HfO2 films with Ce, Y or Zr: 7.7 times as large on 5 values (mark 50%). This missed our marks. Films switch by nuclei and moving walls.", "Barriers have no measured values. Other dopants weren't checked, nor the effects of vacancies or strain.", "VASP's r²SCAN+rVV10 differs by 4% on 22 barriers (of 74 meV per formula unit on average).", "In undoped crystals, on 24 barriers (of 106 meV per formula unit on average), the differences from the RPA are 5% for r²SCAN+rVV10, 7% for r²SCAN, 5% for PBEsol, 9% for LDA and 12% for HSE06.", "The free path is searched twice, the second time harder, and the lower sound one is kept. ", "Our DFT code warns that the Berry phases' mesh is coarse, but 2×2×4 k-points changed 15 polarisations by 0.3% at most.", "Another quasi-random arrangement of the dopants changed 48 uniform barriers by 11% on average, and 37 meV per formula unit at most."], "doubts": ["Some of these results are doubtful; see the notes after them."], "starting_state": {"r²SCAN+rVV10": {"a_b_c_A": [5.29, 4.988, 5.035], "volume_per_cation_site_A3": 33.21, "by_element": {"Ga": {"coordination": 4.8, "bond_A": 1.96, "bader_charge_e": 2.01}, "Hf": {"coordination": 6.3, "bond_A": 2.109, "bader_charge_e": 2.73}, "Zr": {"coordination": 6.4, "bond_A": 2.128, "bader_charge_e": 2.69}, "V": {"coordination": 4.5, "bond_A": 1.809, "bader_charge_e": 2.36}, "O": {"coordination": 2.9, "bond_A": 2.056, "bader_charge_e": -1.3}}, "mean_anion_shifts_from_fluorite_A": {"tetragonal_along_a": 0.409, "polar_along_c": 0.19, "antipolar_along_c": 0.263}}, "gap_eV": {"r²SCAN+rVV10": 2.13, "HSE06": 3.27}}, "uniform_reversal": {"by the tetragonal structure": {"motion": "The threefold oxygens go back through their fluorite sites, and the same layers end polar.", "no_band_to_a_reversed_state": "In r²SCAN+rVV10 the reversed state relaxed to a structure nearer to the tetragonal phase. It ended 0.36 Å rms from the pure tetragonal phase, with 2 atoms over 0.7 Å from its sites, and 31% of the way to the Pbcn phase.", "r²SCAN+rVV10": {"tetragonal_minimum": "a distorted one, in which only 50% of the Hf and Zr that could have eight bonds keep them", "anions'_mean_travel_against_the_cations_A": 0.163, "effective_charge_of_an_anion_over_that_travel_e": -1.84, "images": {"charge_switched_uC_per_cm2": [0.0, 4.3, 8.4, 11.4, 18.3, 24.1, 28.9], "energy_meV_per_formula_unit": [0.0, 2.8, 5.8, 6.4, 2.0, -6.0, -10.2], "largest_force_left_eV_per_A": 0.04}}, "top": {"r²SCAN+rVV10": {"a_b_c_A": [5.296, 5.001, 5.028], "volume_per_cation_site_A3": 33.29, "by_element": {"Ga": {"coordination": 4.5, "bond_A": 1.941, "bader_charge_e": 2.0}, "Hf": {"coordination": 5.9, "bond_A": 2.096, "bader_charge_e": 2.73}, "Zr": {"coordination": 6.2, "bond_A": 2.121, "bader_charge_e": 2.69}, "V": {"coordination": 4.4, "bond_A": 1.817, "bader_charge_e": 2.36}, "O": {"coordination": 2.8, "bond_A": 2.046, "bader_charge_e": -1.3}}, "mean_anion_shifts_from_fluorite_A": {"tetragonal_along_a": 0.405, "polar_along_c": 0.123, "antipolar_along_c": 0.172}}, "gap_eV": {"r²SCAN+rVV10": 2.35, "HSE06": 3.52}}}, "with the layers changing roles": {"motion": "The spacer layers turn polar as the polar ones turn into spacers. Halfway is the Pbcn structure, or the tetragonal one where the antipolar shift vanishes.", "no_band_to_a_reversed_state": "In r²SCAN+rVV10 the reversed state distorted past our own limits for counting it as that phase, or changed its variant. It ended 0.26 Å rms from the pure polar phase, with 4 atoms over 0.7 Å from its sites, and 27% of the way to the Pbcn phase."}, "across the cation planes": {"motion": "The threefold oxygens go on through a plane of cations, by the Pbcm structure. That moves charge the opposite way to the other two routes.", "no_band_to_a_reversed_state": "In r²SCAN+rVV10 the reversed state relaxed to a structure nearer to the tetragonal phase. It ended 0.36 Å rms from the pure tetragonal phase, with 4 atoms over 0.7 Å from its sites, and 25% of the way to the monoclinic phase."}}, "notes_on_the_results": {"doubts": ["In r²SCAN, the polar phase relaxed to a structure nearer to the Pbcn phase. It ended 0.21 Å rms from the pure Pbcn phase, with 0 atoms over 0.7 Å from its sites, and 17% of the way to the polar phase."]}, "run_times": ["tighter r²SCAN+rVV10 relaxations of the phases in our DFT code, 9 runs (96 atoms): 60 to 89 s each on 8 vCPUs (AMD EPYC 9755).", "one route's r²SCAN+rVV10 relaxations and elastic bands in our DFT code, with starts and steps from PET-MAD, 3 runs (96 atoms): 285 to 1,128 s each on 8 vCPUs (AMD EPYC 9755).", "r²SCAN+rVV10 single points in our DFT code, with a search for lower electronic states and Bader charges (96 atoms): 1,532 s on 8 vCPUs (AMD EPYC 9755).", "the phases, bands and saddle relaxed again in r²SCAN, in our DFT code, with steps from PET-MAD (96 atoms): 710 s on 8 vCPUs (AMD EPYC 9755).", "tighter r²SCAN relaxations of the phases in our DFT code (96 atoms): 108 s on 8 vCPUs (AMD EPYC 9755).", "r²SCAN single points in our DFT code, with a search for lower electronic states (96 atoms): 191 s on 8 vCPUs (AMD EPYC 9755).", "the phases, bands and saddle relaxed again in PBEsol, in our DFT code, with steps from PET-MAD (96 atoms): 199 s on 8 vCPUs (AMD EPYC 9755).", "tighter PBEsol relaxations of the phases in our DFT code (96 atoms): 211 s on 8 vCPUs (AMD EPYC 9755).", "PBEsol single points in our DFT code, with a search for lower electronic states (96 atoms): 90 s on 8 vCPUs (AMD EPYC 9755).", "the phases, bands and saddle relaxed again in LDA, in our DFT code, with steps from PET-MAD (96 atoms): 294 s on 8 vCPUs (AMD EPYC 9755).", "tighter LDA relaxations of the phases in our DFT code (96 atoms): 216 s on 8 vCPUs (AMD EPYC 9755).", "LDA single points in our DFT code, with a search for lower electronic states (96 atoms): 118 s on 8 vCPUs (AMD EPYC 9755).", "HSE06 single points in our DFT code, with a search for lower electronic states (96 atoms): 45 s on one H100.", "r²SCAN+rVV10 single points in our DFT code, with a search for lower electronic states and Berry phases (96 atoms): 765 s on 8 vCPUs (Intel Xeon Platinum 8488C)."]}